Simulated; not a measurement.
{"formula": "ZnCoFe4O8", "space_group": "R3m", "property": "refractive index and optical absorption", "method": {"name": "r²SCAN+U by independent particles, moved to HSE06's gap, without excitons, local fields, phonons or spin–orbit coupling", "program": "dft", "known_error": "We have no test on magnets, and in our tests on 54 other crystals with direct gaps over 1.2 eV, it missed the refractive index measured below the gap by 3% on average."}, "notes": ["In a magnet one shift for all transitions is crude, and those within an ion's own shell, which colour many such crystals, are missing.", "The onsets share the error of HSE06's gap. In our tests on 44 magnetic insulators of 3d metals, HSE06 missed the measured gap, mostly an edge of absorption, by 0.7 eV on average, and was usually too wide.", "Coordinates of k are in the reciprocal axes of the conventional cell.", "The remaining notes are on the crystal's structure and ground state.", "In our tests on oxides, the gap in r²SCAN with a U missed measured ones by 0.5 eV on average, and was about as often too wide as too narrow.", "r²SCAN+U can choose the wrong magnetic order, or give one to a crystal that really has none."], "caution": "The crystal's structure or ground state is in some doubt; see the notes after the results.", "values": {"refractive_index_at_long_wavelengths": 2.22, "electronic_permittivity": 4.91, "refractive_index_at_589_nm": 2.34, "refractive_index_at_589_nm_by_polarisation": {"across c": 2.36, "along c": 2.3}, "birefringence_at_long_wavelengths": 0.047, "birefringence_at_589_nm": 0.06, "abbe_number": null, "onset_of_direct_absorption_at_1_per_μm_eV": 2.93, "onset_above_band_gap_eV": 0.84, "onset_of_direct_absorption_at_10_per_μm_eV": 3.48, "direct_absorption_at_589_nm_per_μm": 0, "efficiency_of_an_ideal_solar_cell_0.5_μm_thick_by_direct_absorption_percent": 3.7}, "structure": {"cell": {"a": 5.962, "c": 14.606}, "sites": [["Zn", "3a", 0, 0, 0], ["Co", "3a", 0, 0, 0.3766], ["Fe", "3a", 0, 0, 0.6218], ["Fe", "9b", 0.169, 0.831, 0.8318], ["O", "3a", 0, 0, 0.2413], ["O", "3a", 0, 0, 0.754], ["O", "9b", 0.1558, 0.8442, 0.0896], ["O", "9b", 0.1733, 0.8267, 0.5772]], "relaxed_in": "r²SCAN+U (U = 2.3 eV on Co and 2.5 eV on Fe)", "starting_structure": "a calculated one from the Materials Project"}, "ground_state": {"method": "r²SCAN+U", "program": "dft", "energy_above_hull_meV_per_atom": 24, "magnetic_order": "ferrimagnetic"}, "notes_on_the_results": {"notes": ["Every transition is moved up by 0.92 eV, which makes the least direct gap 2.59 eV, as in HSE06. The band gap in HSE06 is 2.09 eV, and without a phonon or the flip of a spin nothing is absorbed between the two.", "The transition across r²SCAN+U's least direct gap, at the zone-boundary point k = (0, 0.5, 1), is forbidden or nearly so: its Kane energy 2|p|²/m is under 0.01 eV. The first transition at that point whose mean Kane energy is 1 eV or more lies 2.08 eV higher.", "Direct absorption that is under 1 per μm, but can still matter in a thick piece, begins at the least direct gap of 2.59 eV.", "Up to 10 eV, the mean ε₂, smoothed by 0.1 eV, has peaks of 5.8 at 5.7 eV and 5.3 at 6.5 eV.", "The mean index rises by 0.1209 from 656 to 486 nm, for an Abbe number of 11.1, which doesn't count, since the crystal absorbs at or near those wavelengths.", "Sunlight (AM1.5G) offers 12.8 mA/cm² above the band gap of 2.09 eV, of which a film 500 nm thick on a mirror, with no reflection at its front, absorbs 2.3 by direct transitions. With only the radiative loss of a perfect absorber with that gap, a film's efficiency would be 3.7%.", "The remaining notes are on the crystal's structure and ground state.", "Another structure of this formula, one from the Materials Project in space group F-43m, lies 18 meV per atom below the crystal."]}, "run_times": {"this_property": ["HSE06 single point (14 atoms, 4×4×4 k-mesh, spin-polarised): 34 s on 16 vCPUs (AMD EPYC).", "r²SCAN+U single point with independent-particle optics (14 atoms, 320 k-points, 135 bands, k·p interpolation between the k-points, spin-polarised): 2.0 min on 4 vCPUs (AMD EPYC).", "r²SCAN+U single point with independent-particle optics (14 atoms, 320 k-points, 1 k-point for the optics, 45 empty bands, spin-polarised): 80 s on 4 vCPUs (AMD EPYC).", "Together these used 22 vCPU-minutes."]}}